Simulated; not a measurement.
{"formula": "Cs2TaCl6", "space_group": "Fm-3m", "property": "relaxed structure and formation energy", "method": {"name": "r²SCAN+rVV10", "program": "dft", "known_error": "On compounds with a large volume per atom in our tests, it missed measured formation enthalpies by 0.06 eV per atom and volumes by 1.7% on average."}, "notes": ["A learned potential took the relaxation's first steps, and DFT finished it. No distortion of lower symmetry was looked for, except any that an order of spins or orbitals brings, so the crystal may be unstable against one.", "The values with spin–orbit coupling rest on a further run, with no atom moved and the spins started along c. All the others leave it out.", "The hull is built from a list of measured and predicted phases of these elements, in the same method. Most of those were relaxed by a learned potential and then loosely by DFT, which in a few left the potential's cell as it was.", "In our tests the cohesive energies of 22 transition metals missed by 0.4 eV per atom on average, and a compound carries its elements' errors in proportion.", "The formation energy is relative to bcc Cs, bcc Ta and Cl₂ molecules.", "Our list of phases has no other structure of this formula, so none was compared.", "Without a U, the gap in r²SCAN+rVV10 of a compound with moments on an open d shell can be several times too narrow.", "The magnetic orders were compared without spin–orbit coupling, which is strong on Ta, and can change which is lowest.", "r²SCAN+rVV10 can choose the wrong magnetic order, or give one to a crystal that really has none."], "caution": "Some of these results are doubtful; see the notes after them.", "structure": {"cell": {"a": 10.217}, "sites": [["Cs", "8c", 0.25, 0.25, 0.25], ["Ta", "4a", 0, 0, 0], ["Cl", "24e", 0.2365, 0, 0]], "relaxed_in": "r²SCAN+rVV10", "before_relaxation": {"source": "a measured one from the Crystallography Open Database", "space_group": "Fm-3m", "cell": {"a": 10.271}, "sites": [["Cs", "8c", 0.25, 0.25, 0.25], ["Ta", "4a", 0, 0, 0], ["Cl", "24e", 0.2331, 0, 0]]}}, "values": {"formation_energy_eV_per_atom": -2.045, "energy_above_hull_meV_per_atom": 0, "cohesive_energy_eV_per_atom": 4.02, "band_gap_eV": 0.38, "gap_is_direct": false, "least_direct_gap_eV": 0.51, "density_g_per_cm3": 4.11, "volume_Å3_per_atom": 29.63, "magnetic_order": "ferromagnetic", "kind_of_order_is_decided_in_this_method": true, "net_moment_μB_per_formula_unit": 1.0, "formation_energy_with_spin_orbit_eV_per_atom": -2.045, "band_gap_with_spin_orbit_eV": 0.31, "dimensions_of_bonding": 3, "is_polar": false, "nearest_neighbours_Å": {"Ta–Cl": 2.42, "Cs–Cl": 3.61}, "neighbours": {"Cs": "12 Cl at 3.61 Å [CsCl₁₂ cuboctahedron]", "Ta": "6 Cl at 2.42 Å [TaCl₆ octahedron]", "Cl": "1 Ta at 2.42 Å and 4 Cs at 3.61 Å"}, "lowest_mixture_of_other_formulas": [{"formula": "CsTaCl6", "space_group": "C2/c", "share_of_atoms": 0.556, "formation_energy_eV_per_atom": -1.925, "structure_is_from": "the Materials Project"}, {"formula": "CsCl", "space_group": "Pm-3m", "share_of_atoms": 0.25, "formation_energy_eV_per_atom": -2.341, "structure_is_from": "the Materials Project"}, {"formula": "Cs2Ta3Cl9", "space_group": "C2/m", "share_of_atoms": 0.194, "formation_energy_eV_per_atom": -1.828, "structure_is_by_analogy": true}], "energy_above_that_mixture_meV_per_atom": -35}, "measured": ["Measured at 200 K: a = 10.271 Å (Yun and Jang, Acta Crystallographica E, 2006; COD 2211965). The relaxed volume is 1.6% smaller. In the measured cell, the relaxed fractional coordinates put every atom within 0.04 Å of its measured place.", "Measured: formation enthalpy -1711 kJ/mol, or -1.97 eV/atom (single crystal, 298 K).", "Measured: formation enthalpy -1711 kJ/mol (single crystal, 298 K).", "Measured: volume 30.10 Å³/atom (200 K, diffraction)."], "notes_on_the_results": {"notes": ["The relaxed crystal is itself among the listed phases, one from the Materials Project, and the Materials Project or the COD lists a sample in its space group.", "A distortion to a lower symmetry strains the crystal by up to 0.8% and shifts atoms by up to 0.03 Å, which is averaged out in the structure that is given.", "The band gap is indirect, from a point near k = (0.89, 0.5, 0.06) to Γ. Both edges of the gap belong to the majority spin. The least direct gap within one spin lies at a point near k = (0.61, 0.28, 0.28). Here k is in the reciprocal axes of the conventional cell."]}, "run_times": {"relaxation_and_ground_state": ["r²SCAN+rVV10 single point, 15 runs: from 9 s (9 atoms, 5×5×5 k-mesh, light settings) to 64 s (9 atoms, 175 k-points, spin-polarised) on 4 vCPUs, summing to 6.6 min.", "r²SCAN+rVV10 single point, 8 runs (spin-polarised): from 18 s (18 atoms, 64 k-points, light settings) to 3.9 min (36 atoms, 64 k-points) on 16 vCPUs, summing to 9.7 min.", "r²SCAN+rVV10 relaxation, 4 runs (spin-polarised): from 47 s (9 atoms, 5×5×5 k-mesh, 5 steps) to 8.1 min (36 atoms, 16 k-points, 6 steps) on 16 vCPUs, summing to 11 min.", "r²SCAN+rVV10 single point with band energies, 2 runs (9 atoms, 175 k-points, spin-polarised): 24 s (bands at 34 k-points) and 30 s (bands at 61 k-points) on 16 vCPUs (AMD EPYC).", "r²SCAN+rVV10+SOC single point with band energies (9 atoms, 4×4×4 k-mesh, bands at 13 k-points): 85 s on 16 vCPUs (AMD EPYC).", "Together these used 6.6 vCPU-hours."]}}